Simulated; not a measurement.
{"formula": "InRuF6", "space_group": "R-3", "property": "magnetocrystalline anisotropy and orbital moments", "method": {"name": "r²SCAN with spin–orbit coupling", "program": "dft", "known_error": "Our tests hardly cover such a crystal, and so don't give its error."}, "notes": ["These values belong to the calculated collinear order, which may well not be the real one, and another order would have others.", "With 4d and 5d ions we have set three insulators against measurements, whose sizes are uncertain by a factor of two or three. For SrRu₂O₆ and NaOsO₃ r²SCAN gave the measured easy axis, but a smaller size, by up to about five times, or fifteen with canting left out. For (NH₄)₂ReF₆, with rubidium standing in for its ammonium, it gave about twice the size that a powder's susceptibility suggests, and the other sign.", "The finest k-mesh has 448 points, with a smearing of 0.05 eV.", "The anisotropy is for 0 K, and includes the dipolar energy.", "The remaining notes are on the crystal's structure and ground state.", "r²SCAN can choose the wrong magnetic order, or give one to a crystal that really has none."], "caution": "Some of these results are doubtful; see the notes after them.", "values": {"anisotropy_constant_MJ_per_m3": -5.69, "anisotropy_energy_meV_per_magnetic_atom": -3.8, "easy_plane_at_right_angles_to": "c", "direction_is_clear_of_the_known_error": null, "spin_magnetisation_T": 0.11}, "structure": {"cell": {"a": 5.125, "c": 14.162}, "sites": [["In", "3a", 0, 0, 0], ["Ru", "3b", 0, 0, 0.5], ["F", "18f", 0.0106, 0.3561, 0.2488]], "relaxed_in": "r²SCAN", "starting_structure": "a calculated one from the Alexandria database"}, "ground_state": {"method": "r²SCAN", "program": "dft", "energy_above_hull_meV_per_atom": 28, "magnetic_order": "ferromagnetic", "kind_of_order_is_decided_in_this_method": false}, "notes_on_the_results": {"notes": ["These values may be far off, even in sign, since it is an insulator whose Ru has 3 of one spin's d orbitals, and 2 of the other's, over 80% full.", "The anisotropy is from self-consistent runs with spin–orbit coupling, since second variation fails for it. In r²SCAN, without the coupling, the spin moments within atomic spheres are Ru 0.65 μB. Without spin–orbit coupling, and on a rough k-mesh, the gap is about 0.9 eV. With the coupling, the narrowest in the self-consistent runs is 0.79 eV.", "The spins come out lying in the plane at right angles to c. Along c they cost 3.81 meV per magnetic atom more, so K = −5.69 MJ/m³.", "No orbital moments are given, since they come from second variation, which fails for this crystal.", "The anisotropy field 2|K|/M would be 131.7 T, but no field, magnetic hardness or energy product is given as a value where μ₀M is under 0.2 T.", "The remaining notes are on the crystal's structure and ground state.", "The magnetic order is undecided, since the lowest states are too close to rank with confidence.", "Without a U, the gap in r²SCAN of a compound with moments on an open d shell can be several times too narrow.", "The ground state leaves out spin–orbit coupling, which is strong on Ru, and can change or remove the moments, and with them the order and any gap."]}, "run_times": {"this_property": ["r²SCAN single point with force-theorem magnetic anisotropy, stopped by an error (8 atoms, 196 k-points, spin-polarised): 13 s on 16 vCPUs (AMD EPYC).", "r²SCAN single point (8 atoms, 196 k-points, spin-polarised): 19 s on 4 vCPUs (AMD EPYC).", "pymatgen, Ewald sums of magnetic dipoles: 1 s on 4 vCPUs (Intel Xeon).", "r²SCAN+SOC single point, 4 runs (8 atoms): from 21 s (196 k-points) to 74 s (448 k-points) on 16 vCPUs (AMD EPYC), summing to 2.8 min.", "Together these used 50 vCPU-minutes."]}}